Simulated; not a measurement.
{"material": "amorphous Ta₀.₆Hf₀.₄O₂.₃ on monolayer MoS₂", "family": "amorphous insulators on monolayer channels", "design": {"channel": "MoS2", "host": "Ta", "guest": "Hf", "share": 0.4, "nitrogen": 0}, "what": "one periodic stack of amorphous Ta₀.₆Hf₀.₄O₂.₃ and monolayer MoS₂, with two interfaces", "formula": "Hf13Mo12Ta20H8O80S24", "method": "A stack is periodic, with one perfect trigonal prismatic sheet of 12 formula units between the two faces of a film of the insulator. The film was melted and quenched alone by the learned potential PET-MAD, with every mass set to 25 u, and four hydrogens on each face, which extra anions balance (two H₂O in an oxide). Restraints kept it within 21 Å, the anions apart, and each hydrogen on an anion near its face. That potential, with D3's dispersion, laid the sheet on the film and set the stack's height. Then r²SCAN+rVV10 relaxed its atoms for up to about eight steps at Γ, and r²SCAN at one other k-point lined up the sheet and the film's middle by the potentials at their atoms. The insulator's edges are medians over 6 cells of the glass alone, which PET-MAD quenched and r²SCAN relaxed. They are from PBE0 with 1/ε∞ of exact exchange, in one snapshot of PET-MAD's zero-point and 300 K vibrations. The sheet is cut from the 2H crystal, as r²SCAN+rVV10 relaxes that. Its edges are the free sheet's in HSE06, each moved as spin–orbit coupling moves r²SCAN's. The code is our DFT code, but for the crystal, the spin–orbit shifts and the glass's ε∞, which are VASP's.", "check_against_measurements": {"summary": "This method failed its check, against 20 barriers for holes by photoemission on MoS₂ and WS₂ of one or more layers. A change of insulator was 1.31 eV off (root mean square), where 0.5 was allowed and predicting no change gives 1.28. The values were 1.0 eV off, and the worst, one each of TiO₂ and ZnO, 2.5 eV. Three changes of channel on silica were 0.95 eV off, against 0.57. Six conduction edges by internal photoemission were from 0.4 eV too low to 1.4 eV too high. These figures are from before hydrogen was tethered to the anions in the melt. The channel's gap, which the barrier for electrons subtracts, is unchecked, as are the density, the permittivity and the bonds.", "properties": {}}, "caveats": ["The barriers rest on the dipoles of the film's faces, which the potential and the assumed amount of hydrogen set, and the standard errors leave that out. The potential feels no long-range field, and nothing keeps a film unpolarised. So a stack's barriers are for the film's middle, between faces whose own can differ by 2 eV. An insulator that is grown on a sheet may meet it quite differently, and its screening of the sheet's gap isn't included.", "A stack has a gap if r²SCAN gives it over 0.3 eV at its one k-point. The others are averaged in, and the mean is unsound if they are the majority.", "By our own rule, a cell is partly crystallised if its cations' strongest Bragg peak is over half a perfect crystal's. Glassy ones have 0.15 to 0.4 of it, and some lie between.", "The hybrid's gaps of these glasses can miss those of real films by about 2 eV either way. Silica's is 9.9 eV against a measured 8.9 (Afanas'ev and Stesmans, 2000).", "The quick quench leaves defects in some films, such as molecules of water, or silicon with under four anions."], "this_stack": {"electron_barrier_ev": 1.396, "hole_barrier_ev": 2.15, "r2scan_gap_at_one_k_point_ev": 2.133}, "mean_of_all_stacks": {"electron_barrier_ev": 1.571, "hole_barrier_ev": 1.972, "percent_with_a_gap": 100.0}, "partly_crystallised": false, "strongest_bragg_peak_of_the_cations": 0.221, "closest_pair_across_without_hydrogen": {"atoms": "S–O", "angstrom": 2.98}, "hydrogens_on_no_anion": 0, "oxygens_with_two_or_more_hydrogens": 1, "quench_ps": 14.4, "structure_from_learned_potential": {"lattice_angstrom": [[11.0, 0.0, 0.0], [-5.5, 9.526, 0.0], [0.0, 0.0, 23.867]], "sites_fractional": [["Mo", 0.1382, 0.6533, 0.0535], ["S", 0.8025, 0.319, 0.9883], ["S", 0.8052, 0.3201, 0.118], ["Mo", 0.3057, 0.9866, 0.0539], ["S", 0.972, 0.6536, 0.9882], ["S", 0.9714, 0.6528, 0.1186], ["Mo", 0.1385, 0.1521, 0.0533], ["S", 0.806, 0.8195, 0.9882], ["S", 0.8054, 0.8195, 0.1186], ["Mo", 0.3053, 0.4866, 0.053], ["S", 0.9723, 0.1516, 0.9881], ["S", 0.9718, 0.1533, 0.1182], ["Mo", 0.472, 0.8198, 0.0536], ["S", 0.1394, 0.4878, 0.9882], ["S", 0.136, 0.4838, 0.1172], ["Mo", 0.4722, 0.3197, 0.0534], ["S", 0.1398, 0.9858, 0.9887], ["S", 0.1387, 0.9865, 0.1188], ["Mo", 0.6394, 0.6532, 0.0533], ["S", 0.3052, 0.3198, 0.9883], ["S", 0.3042, 0.3203, 0.1178], ["Mo", 0.8052, 0.9855, 0.0533], ["S", 0.473, 0.6539, 0.9882], ["S", 0.4721, 0.6528, 0.1184], ["Mo", 0.6378, 0.1527, 0.0536], ["S", 0.3056, 0.8204, 0.9885], ["S", 0.3051, 0.8197, 0.1189], ["Mo", 0.8049, 0.4867, 0.0532], ["S", 0.4718, 0.1524, 0.9885], ["S", 0.4724, 0.1535, 0.1188], ["Mo", 0.9722, 0.8196, 0.0536], ["S", 0.6386, 0.4867, 0.9881], ["S", 0.639, 0.4869, 0.1184], ["Mo", 0.9705, 0.3185, 0.0524], ["S", 0.6384, 0.9864, 0.9884], ["S", 0.639, 0.9869, 0.1187], ["O", 0.8447, 0.337, 0.4924], ["Ta", 0.0943, 0.481, 0.2848], ["O", 0.2443, 0.184, 0.529], ["Ta", 0.5727, 0.1758, 0.3635], ["O", 0.3017, 0.5637, 0.7583], ["O", 0.5258, 0.8953, 0.4829], ["O", 0.1848, 0.2943, 0.6414], ["O", 0.7999, 0.0394, 0.5023], ["O", 0.6604, 0.8639, 0.6135], ["O", 0.5707, 0.0223, 0.6746], ["O", 0.6758, 0.7611, 0.4867], ["Hf", 0.0497, 0.9126, 0.6878], ["Ta", 0.75, 0.686, 0.7608], ["O", 0.5866, 0.1442, 0.5541], ["O", 0.7541, 0.0896, 0.7606], ["O", 0.0008, 0.5762, 0.2989], ["O", 0.3988, 0.5651, 0.6265], ["O", 0.0736, 0.3836, 0.7186], ["Ta", 0.8336, 0.5632, 0.6056], ["O", 0.6892, 0.3811, 0.5975], ["O", 0.8931, 0.0594, 0.3107], ["Hf", 0.5977, 0.6623, 0.641], ["O", 0.2503, 0.5797, 0.345], ["O", 0.1332, 0.0591, 0.2938], ["O", 0.898, 0.3585, 0.7888], ["Ta", 0.2696, 0.4606, 0.6847], ["Hf", 0.5436, 0.3555, 0.7186], ["O", 0.3085, 0.9237, 0.8109], ["O", 0.9791, 0.3407, 0.8827], ["O", 0.6502, 0.1068, 0.2983], ["O", 0.9344, 0.3154, 0.2533], ["O", 0.8462, 0.1926, 0.6564], ["Hf", 0.2687, 0.7422, 0.7534], ["O", 0.5591, 0.4441, 0.5004], ["O", 0.4074, 0.3089, 0.2319], ["O", 0.22, 0.5951, 0.2284], ["O", 0.8246, 0.0242, 0.8661], ["Hf", 0.8494, 0.5617, 0.3548], ["O", 0.9239, 0.7312, 0.7348], ["O", 0.8036, 0.7989, 0.8242], ["Ta", 0.2675, 0.0652, 0.8145], ["O", 0.4419, 0.1815, 0.7727], ["O", 0.9046, 0.9653, 0.7346], ["O", 0.4382, 0.2028, 0.3269], ["O", 0.5856, 0.2441, 0.4351], ["Hf", 0.666, 0.3347, 0.512], ["O", 0.8979, 0.4964, 0.6747], ["O", 0.6763, 0.2702, 0.7245], ["O", 0.6383, 0.1403, 0.8439], ["O", 0.755, 0.3454, 0.3427], ["O", 0.4493, 0.9728, 0.3758], ["Ta", 0.4902, 0.0819, 0.6199], ["O", 0.958, 0.5914, 0.419], ["Ta", 0.342, 0.8527, 0.4997], ["Ta", 0.1245, 0.1444, 0.5895], ["O", 0.3918, 0.4068, 0.7169], ["Ta", 0.8419, 0.1966, 0.3162], ["O", 0.2267, 0.6346, 0.6701], ["Ta", 0.8713, 0.3349, 0.7066], ["O", 0.7464, 0.1133, 0.3981], ["O", 0.6776, 0.5447, 0.6747], ["O", 0.2047, 0.8421, 0.6949], ["O", 0.271, 0.7394, 0.4329], ["O", 0.3348, 0.9125, 0.5908], ["O", 0.9257, 0.9884, 0.6303], ["O", 0.6415, 0.5009, 0.7839], ["Ta", 0.9504, 0.002, 0.8151], ["O", 0.059, 0.2138, 0.4383], ["O", 0.1026, 0.4492, 0.4746], ["O", 0.2465, 0.6872, 0.5478], ["O", 0.1865, 0.0445, 0.6318], ["O", 0.014, 0.234, 0.5601], ["O", 0.3552, 0.025, 0.4835], ["O", 0.4022, 0.8164, 0.2851], ["O", 0.3944, 0.5338, 0.4379], ["O", 0.834, 0.5533, 0.5225], ["O", 0.3457, 0.2202, 0.8698], ["O", 0.1343, 0.6198, 0.8118], ["Ta", 0.9724, 0.948, 0.3466], ["Hf", 0.5493, 0.0643, 0.7663], ["O", 0.8353, 0.9168, 0.404], ["O", 0.0898, 0.9955, 0.8577], ["Hf", 0.1172, 0.4359, 0.8037], ["O", 0.455, 0.2091, 0.6548], ["O", 0.122, 0.8037, 0.5019], ["O", 0.0198, 0.2013, 0.8074], ["Ta", 0.6912, 0.9418, 0.4347], ["O", 0.9026, 0.7653, 0.3258], ["O", 0.7515, 0.6898, 0.586], ["O", 0.555, 0.7891, 0.3839], ["Hf", 0.0298, 0.5863, 0.4948], ["Ta", 0.953, 0.2451, 0.4914], ["O", 0.2845, 0.4262, 0.8517], ["O", 0.004, 0.9706, 0.5323], ["O", 0.653, 0.7606, 0.715], ["Ta", 0.3871, 0.7795, 0.3653], ["Ta", 0.824, 0.1839, 0.836], ["O", 0.471, 0.8609, 0.7621], ["Hf", 0.1959, 0.4128, 0.4067], ["Ta", 0.1712, 0.7286, 0.6195], ["Hf", 0.8056, 0.8835, 0.5537], ["O", 0.108, 0.984, 0.4017], ["Ta", 0.5773, 0.5782, 0.4511], ["Hf", 0.7682, 0.9955, 0.6824], ["O", 0.154, 0.0481, 0.754], ["O", 0.282, 0.3141, 0.3656], ["O", 0.0122, 0.5608, 0.584], ["Hf", 0.1645, 0.0019, 0.4805], ["Ta", 0.2901, 0.2364, 0.2988], ["O", 0.0197, 0.3504, 0.3536], ["O", 0.6733, 0.5593, 0.3908], ["O", 0.0083, 0.7609, 0.6253], ["O", 0.2084, 0.3522, 0.2648], ["H", 0.2441, 0.3836, 0.2274], ["H", 0.3002, 0.6871, 0.2384], ["H", 0.4812, 0.2918, 0.2243], ["H", 0.4709, 0.9124, 0.275], ["H", 0.4465, 0.2791, 0.8693], ["H", 0.3702, 0.4863, 0.8313], ["H", 0.9606, 0.4071, 0.9019], ["H", 0.2906, 0.3427, 0.8633]]}, "structure_after_r2scan": {"lattice_angstrom": [[11.0, 0.0, 0.0], [-5.5, 9.526, 0.0], [0.0, 0.0, 23.867]], "sites_fractional": [["Mo", 0.0753, 0.648, 0.0594], ["S", 0.742, 0.3136, 0.9929], ["S", 0.7421, 0.3139, 0.1242], ["Mo", 0.2419, 0.9805, 0.0593], ["S", 0.9094, 0.6485, 0.9937], ["S", 0.9079, 0.6467, 0.1247], ["Mo", 0.0753, 0.1475, 0.0592], ["S", 0.7432, 0.8146, 0.9934], ["S", 0.7412, 0.8135, 0.1245], ["Mo", 0.2421, 0.481, 0.0587], ["S", 0.9087, 0.1467, 0.9937], ["S", 0.9085, 0.1474, 0.1245], ["Mo", 0.4088, 0.814, 0.0588], ["S", 0.0755, 0.4826, 0.994], ["S", 0.0738, 0.4791, 0.1238], ["Mo", 0.4087, 0.314, 0.0586], ["S", 0.0749, 0.9804, 0.9942], ["S", 0.0755, 0.9811, 0.125], ["Mo", 0.5759, 0.6476, 0.0583], ["S", 0.2415, 0.3137, 0.9932], ["S", 0.2426, 0.315, 0.1242], ["Mo", 0.7422, 0.9804, 0.059], ["S", 0.4087, 0.6477, 0.993], ["S", 0.41, 0.6474, 0.1237], ["Mo", 0.5755, 0.147, 0.0587], ["S", 0.2417, 0.8143, 0.9937], ["S", 0.2425, 0.814, 0.1248], ["Mo", 0.7424, 0.4806, 0.0585], ["S", 0.4082, 0.1461, 0.9936], ["S", 0.4095, 0.1477, 0.1242], ["Mo", 0.9087, 0.8142, 0.0594], ["S", 0.5755, 0.4803, 0.9929], ["S", 0.576, 0.4811, 0.1237], ["Mo", 0.9083, 0.3135, 0.0586], ["S", 0.5756, 0.9803, 0.9933], ["S", 0.5755, 0.9807, 0.1244], ["O", 0.8302, 0.2941, 0.4967], ["Ta", 0.1008, 0.4716, 0.2853], ["O", 0.2607, 0.1792, 0.5322], ["Ta", 0.5791, 0.166, 0.362], ["O", 0.3286, 0.5668, 0.7528], ["O", 0.5395, 0.9127, 0.4831], ["O", 0.2302, 0.3017, 0.6423], ["O", 0.8168, 0.0321, 0.5015], ["O", 0.6955, 0.8641, 0.6193], ["O", 0.5272, 0.0553, 0.672], ["O", 0.6867, 0.7602, 0.4862], ["Hf", 0.0848, 0.9087, 0.6896], ["Ta", 0.8012, 0.706, 0.7655], ["O", 0.5342, 0.1545, 0.5507], ["O", 0.7753, 0.0873, 0.7563], ["O", 0.0081, 0.568, 0.2985], ["O", 0.4281, 0.588, 0.6175], ["O", 0.1026, 0.3865, 0.7116], ["Ta", 0.8566, 0.5593, 0.6015], ["O", 0.7291, 0.374, 0.5952], ["O", 0.8952, 0.0482, 0.305], ["Hf", 0.6188, 0.6488, 0.646], ["O", 0.2519, 0.5672, 0.3481], ["O", 0.1369, 0.0469, 0.2893], ["O", 0.9265, 0.3568, 0.7823], ["Ta", 0.305, 0.4813, 0.6765], ["Hf", 0.5889, 0.3792, 0.7182], ["O", 0.3619, 0.945, 0.8049], ["O", 0.001, 0.34, 0.8779], ["O", 0.6539, 0.0972, 0.2956], ["O", 0.9409, 0.3102, 0.2517], ["O", 0.8557, 0.1748, 0.6547], ["Hf", 0.3026, 0.7476, 0.7468], ["O", 0.5748, 0.4511, 0.4994], ["O", 0.4185, 0.3208, 0.2361], ["O", 0.2324, 0.5848, 0.2305], ["O", 0.8568, 0.0301, 0.8631], ["Hf", 0.8525, 0.5519, 0.3516], ["O", 0.9683, 0.7333, 0.737], ["O", 0.8615, 0.8064, 0.8319], ["Ta", 0.3121, 0.0816, 0.815], ["O", 0.4698, 0.1997, 0.7667], ["O", 0.9337, 0.9524, 0.7417], ["O", 0.4408, 0.1873, 0.3256], ["O", 0.5982, 0.2444, 0.432], ["Hf", 0.6732, 0.3322, 0.5096], ["O", 0.9367, 0.4976, 0.6692], ["O", 0.7083, 0.2833, 0.7217], ["O", 0.6672, 0.1507, 0.8382], ["O", 0.7603, 0.3363, 0.3392], ["O", 0.4636, 0.963, 0.376], ["Ta", 0.4415, 0.1079, 0.6193], ["O", 0.966, 0.584, 0.4144], ["Ta", 0.3582, 0.8771, 0.4982], ["Ta", 0.1444, 0.1456, 0.5925], ["O", 0.4709, 0.4799, 0.7031], ["Ta", 0.8453, 0.1864, 0.3125], ["O", 0.2524, 0.6383, 0.6652], ["Ta", 0.8984, 0.3319, 0.7004], ["O", 0.7525, 0.1053, 0.3944], ["O", 0.7324, 0.5547, 0.6727], ["O", 0.2338, 0.8452, 0.6914], ["O", 0.2746, 0.7405, 0.4345], ["O", 0.3324, 0.9114, 0.5817], ["O", 0.973, 0.9934, 0.6391], ["O", 0.6794, 0.5209, 0.7849], ["Ta", 0.9964, 0.0132, 0.8197], ["O", 0.073, 0.2013, 0.4455], ["O", 0.1004, 0.4388, 0.4722], ["O", 0.2596, 0.6925, 0.5395], ["O", 0.2367, 0.0566, 0.6344], ["O", 0.037, 0.2353, 0.5664], ["O", 0.3507, 0.0292, 0.4676], ["O", 0.4113, 0.8005, 0.2882], ["O", 0.3942, 0.5167, 0.4377], ["O", 0.8536, 0.5513, 0.5174], ["O", 0.3938, 0.2483, 0.8651], ["O", 0.1659, 0.6265, 0.8055], ["Ta", 0.9716, 0.9348, 0.3403], ["Hf", 0.5704, 0.0712, 0.7579], ["O", 0.837, 0.9103, 0.3985], ["O", 0.1439, 0.0226, 0.8629], ["Hf", 0.1422, 0.4392, 0.7976], ["O", 0.4856, 0.2813, 0.6486], ["O", 0.1277, 0.8146, 0.4987], ["O", 0.0509, 0.2041, 0.8023], ["Ta", 0.7021, 0.9406, 0.4348], ["O", 0.9004, 0.7515, 0.3203], ["O", 0.7627, 0.6793, 0.5836], ["O", 0.5563, 0.7719, 0.3913], ["Hf", 0.0574, 0.6052, 0.4885], ["Ta", 0.9676, 0.2423, 0.4973], ["O", 0.3113, 0.4363, 0.8479], ["O", 0.0158, 0.9722, 0.537], ["O", 0.6942, 0.7636, 0.7174], ["Ta", 0.3918, 0.7668, 0.3688], ["Ta", 0.8473, 0.1845, 0.8313], ["O", 0.5068, 0.8693, 0.7466], ["Hf", 0.1973, 0.3957, 0.4066], ["Ta", 0.1907, 0.7273, 0.6126], ["Hf", 0.8126, 0.8701, 0.5524], ["O", 0.1022, 0.9701, 0.3968], ["Ta", 0.583, 0.5773, 0.4483], ["Hf", 0.8095, 0.9878, 0.6862], ["O", 0.1841, 0.0485, 0.7577], ["O", 0.2782, 0.2906, 0.3671], ["O", 0.0343, 0.5611, 0.5769], ["Hf", 0.1623, 0.0073, 0.4754], ["Ta", 0.2934, 0.2237, 0.2988], ["O", 0.0229, 0.334, 0.3528], ["O", 0.6776, 0.5527, 0.3892], ["O", 0.0329, 0.7631, 0.6231], ["O", 0.2118, 0.3429, 0.2673], ["H", 0.2639, 0.3886, 0.2337], ["H", 0.313, 0.6768, 0.2408], ["H", 0.4965, 0.3067, 0.2285], ["H", 0.4806, 0.896, 0.2778], ["H", 0.4944, 0.3096, 0.8641], ["H", 0.397, 0.5012, 0.8284], ["H", 0.9906, 0.4071, 0.9009], ["H", 0.3243, 0.3576, 0.8608]]}, "definitions": "The barrier for holes is the channel's valence edge less the insulator's, and that for electrons is the insulator's conduction edge less the channel's. By our own rule, the glass's valence edge passes over one filled level for every 20 anions, which in oxides usually puts it 0.2 to 0.7 eV under the highest, and with nitrogen can put it further. Its conduction edge passes over up to as many empty levels that are spread over fewer than ten atoms.", "run_times": ["r²SCAN and HSE06 on the channel in our DFT code, 2 runs (3 to 12 atoms): 8 to 30 s each on 16 vCPUs (AMD EPYC, Intel Xeon).", "melt, quench and vibrations of the glass with PET-MAD, 6 runs (99 atoms): 2,014 to 2,420 s each on 4 vCPUs (AMD EPYC).", "r²SCAN relaxation of the glass in our DFT code, 6 runs (99 atoms): 110 to 450 s each on 16 vCPUs (AMD EPYC, Intel Xeon).", "levels of the glass in our DFT code, once with HSE06 and twice with dielectric-dependent PBE0, 6 runs (99 atoms): 310 to 580 s each on 16 vCPUs (AMD EPYC, Intel Xeon).", "melt and quench of the film with PET-MAD, 16 runs (121 atoms): 1,759 to 2,041 s each on 4 vCPUs (AMD EPYC).", "relaxation of the sheet on the film with PET-MAD and D3, 16 runs (157 atoms): 407 to 778 s each on 4 vCPUs (AMD EPYC, Intel Xeon).", "r²SCAN+rVV10 relaxation of the stack in our DFT code, 16 runs (157 atoms): 81 to 252 s each on 16 vCPUs (AMD EPYC, Intel Xeon)."]}